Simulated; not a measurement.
{"formula": "Ho6Zn23", "space_group": "Fm-3m", "property": "electric field gradients and quadrupole couplings", "method": {"name": "r²SCAN", "program": "our DFT code", "known_error": "In our tests on 74 crystals, 83 quadrupole couplings of various elements lay typically 10% from the measured ones, and within 25% four times in five, though small ones can be far off."}, "notes": ["The gradients are for atoms at rest. Vzz is the tensor's principal value of largest size. A coupling is the size of eQVzz/h, for the isotope's tabulated quadrupole moment Q (Stone, IAEA, INDC(NDS)-0833, 2021). A site's number counts its element's sites in the structure's order.", "In our tests on five metals of lanthanides with 4f in the core, each relaxed in both codes, our DFT code's and VASP's gradients at atoms other than the lanthanide and Pt differed by up to a quarter, and small ones and their asymmetries by more.", "Any hyperfine field from the 4f moments of Ho is left out.", "The remaining notes are on the crystal's structure and ground state.", "Ho is calculated as trivalent, with its 4f electrons held in the core, so their moment and levels are left out. Its PAW file is pslibrary's, regenerated with an added f projector that was set by agreement with VASP."], "caution": "Some of these results are doubtful; see the notes after them.", "values": {"sites": {"Ho": {"Vzz_1e21_V_per_m2": null}, "Zn1": {"Vzz_1e21_V_per_m2": 0.0}, "Zn2": {"Vzz_1e21_V_per_m2": 2.55, "asymmetry": 0.82, "Vzz_axis": "along ⟨110⟩", "isotope": "67Zn", "quadrupole_coupling_size_MHz": 7.52, "highest_NQR_line_MHz": 2.05}, "Zn3": {"Vzz_1e21_V_per_m2": -0.83, "asymmetry": 0.0, "Vzz_axis": "along ⟨111⟩ (towards a neighbouring Zn)", "isotope": "67Zn", "quadrupole_coupling_size_MHz": 2.46, "highest_NQR_line_MHz": 0.739}, "Zn4": {"Vzz_1e21_V_per_m2": -1.06, "asymmetry": 0.0, "Vzz_axis": "along ⟨111⟩", "isotope": "67Zn", "quadrupole_coupling_size_MHz": 3.14, "highest_NQR_line_MHz": 0.941}}}, "structure": {"cell": {"a": 12.497}, "sites": [["Ho", "24e", 0.293, 0, 0], ["Zn", "4a", 0, 0, 0], ["Zn", "24d", 0, 0.25, 0.25], ["Zn", "32f", 0.1233, 0.1233, 0.1233], ["Zn", "32f", 0.3281, 0.3281, 0.3281]], "relaxed_in": "r²SCAN", "starting_structure": "a calculated one from the Materials Project"}, "ground_state": {"method": "r²SCAN", "program": "our DFT code", "energy_above_hull_meV_per_atom": 17, "magnetic_order_without_4f_moments": "none"}, "notes_on_the_results": {"notes": ["In 10²¹ V/m², Vzz comes out as +15.9 (asymmetry 0.00) at Ho. That isn't given as a value, since the 4f electrons are frozen as a round shell, which leaves out their own gradient.", "At Zn2, a coarser mesh of k-points changes the gradient by 8%.", "Where the asymmetry is near 1, Vzz's sign and axis say little."]}, "run_times": {"this_property": ["Our DFT code, r²SCAN single point with electric field gradients (29 atoms, 6×6×6 k-mesh): 17 s on 16 vCPUs (AMD EPYC).", "Our DFT code, r²SCAN single point with electric field gradients (29 atoms, 5×5×5 k-mesh): 39 s on 4 vCPUs (AMD EPYC).", "Together these used 7.1 vCPU-minutes."]}}